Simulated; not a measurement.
{"formula": "VFePt3", "space_group": "C2/c", "property": "magnetocrystalline anisotropy and orbital moments", "method": {"name": "r²SCAN with spin–orbit coupling, in the projected form, by second variation, summed by tetrahedra, without the spins' canting", "program": "dft", "known_error": "On 20 ferromagnetic metals in our tests, given their measured structures and orders, it had the measured easy direction for 16 and the anisotropy constant within a factor of two for 10, but another order can reverse its sign. r²SCAN has no unique form for spins that can tilt. On 60 random magnets with small cells, in the DFT code but with smearing, older PAW data and coarser k-meshes, the spin–orbit part in its multicollinear form, which we trust less, differed from the projected form's by a median of 21%, and had the other sign for 6."}, "notes": ["The anisotropy field is 2K/M, the magnetic hardness is √(K/μ₀M²), and the bound on the energy product is for a coercivity as large as that field.", "With so heavy an element, second variation can be a third off a self-consistent result.", "The anisotropy is for 0 K, and includes the dipolar energy. We haven't tested the orbital moments against measurements.", "An element's sites are numbered as they come in the structure.", "The remaining notes are on the crystal's structure and ground state.", "r²SCAN puts the magnetic metals Cr, Fe and Co too low in energy beside many of their compounds, so one that has been made can seem unstable, most of all where that element is among its competing phases.", "r²SCAN can give a metal moments that are too large, or that the real one lacks, and can choose the wrong order."], "values": {"anisotropy_constant_MJ_per_m3": 4.21, "anisotropy_energy_meV_per_magnetic_atom": 0.94, "easy_axis": "b", "hard_axis": "[−0.64 0 1]", "direction_is_clear_of_the_k_point_error": true, "anisotropy_field_T": 28, "magnetic_hardness_parameter": 6.03, "bound_on_the_energy_product_kJ_per_m3": 29, "spin_magnetisation_T": 0.38, "orbital_moments_μB": {"spins along b": {"V": 0.043, "Fe": 0.071, "Pt1": 0.035, "Pt2": 0.043, "Pt3": 0.052}, "spins along [1 0 0.79]": {"V": -0.031, "Fe": 0.067, "Pt1": 0.051, "Pt2": 0.042, "Pt3": 0.069}}}, "structure": {"cell": {"a": 4.673, "b": 13.87, "c": 4.67, "beta": 108.42}, "sites": [["V", "4e", 0, 0.1472, 0.25], ["Fe", "4e", 0, 0.3509, 0.25], ["Pt", "4e", 0, 0.5557, 0.25], ["Pt", "4e", 0, 0.7495, 0.25], ["Pt", "4e", 0, 0.9441, 0.25]], "relaxed_in": "r²SCAN", "starting_structure": "a calculated one from the Alexandria database"}, "ground_state": {"method": "r²SCAN", "program": "dft", "energy_above_hull_meV_per_atom": 38, "magnetic_order": "ferrimagnetic"}, "notes_on_the_results": {"notes": ["In the calculated order, spins are opposed in all of the Fe–V pairs at 2.73 Å and in all at 2.83 Å. The real crystal's pattern can be another.", "Spin–orbit coupling is added to the collinear state by second variation. In r²SCAN the spin moments within atomic spheres are V −1.34, Fe 3.30, Pt1 0.21, Pt2 0.19, Pt3 0.25 μB. The magnetic atoms are taken to be those of V and Fe.", "The easiest direction is b. Spins along [1 0 0.79] cost 0.94 meV per magnetic atom more, and along [−0.64 0 1], the hardest, 1.52. The barrier between the first two is K = 4.21 MJ/m³, to within about 0.13 from the k-points and how they are summed.", "In meV per magnetic atom, the energy along [1 0 0.79] less that along b is made of +0.87 from spin–orbit coupling in second variation with smearing, +0.06 from removing the smearing and +0.02 from the dipolar fields between the atoms (without a sample's shape). Half the change in each element's spin–orbit energy is V −0.05, Fe +0.07, Pt +0.58. That splits what two elements cause together equally between them, and would add up to the first part if second order were exact.", "Orbital moments are means over a site's atoms, projected on orthogonalised (Löwdin) atomic orbitals, in second variation, and positive where parallel to the atom's spin.", "The dipolar part is summed over the spin density of the run without spin–orbit coupling. It leaves out each atom's field on itself, taking an atom to be all the points that lie nearest to it.", "In its projected form, r²SCAN sees the spin density only along the direction that is being tested, so a tilt of the spins away from that direction has no exchange field. Symmetry lets the spins cant when they lie along some of these directions. The projected form leaves out the energy of that canting, which can exceed the whole anisotropy, and reverse its sign.", "The finest k-mesh has 9,072 points. The directions' energies are summed on it by tetrahedra, which have no smearing but converge more slowly with the k-mesh. The density, the spin and orbital moments and the elements' shares have a Gaussian smearing of 0.1 eV. The PAW data and the cutoff, of 627 eV, are the defaults of the DFT code."]}, "run_times": {"this_property": ["r²SCAN single point (10 atoms, 336 k-points, spin-polarised): 1.8 min on 8 vCPUs (Intel Xeon).", "NumPy and SciPy, dipolar sum over the spin density: 11 s on 8 vCPUs (Intel Xeon).", "r²SCAN single point with force-theorem magnetic anisotropy, continued from the converged state, 2 runs (10 atoms, 336 k-points, spin-polarised): 15 min (2,688-point k-mesh for the non-self-consistent bands) and 29 min (9,072-point k-mesh for the non-self-consistent bands) on 8 vCPUs (Intel Xeon).", "Together these used 6.2 vCPU-hours."]}}